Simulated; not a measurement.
{"formula": "GaAs", "space_group": "F-43m", "property": "point defect", "of": {"defect": "Zr on Ga's site"}, "method": {"name": "HSE06 supercell at one k-point, with the atoms relaxed from where r²SCAN left them after a search in PBEsol, and corrected for its size, with r²SCAN's changes of energy in a larger supercell of 128 atoms", "program": "VASP 6.6.1, with our DFT code for the band gap and the permittivities, our DFT code for the step to the valence-band top, and pydefect 0.10.1 for the correction", "known_error": "Twenty donors' levels were 0.13 eV from measured ones on average, but the eight deeper than 0.1 eV were 0.3 off and the worst 1.2; those tests had no larger supercell and no relaxation in the hybrid. This method failed a later check on impurities of many sorts, though it would have passed without the cases in Ge. It missed 11 of 52 measured levels, and we allowed at most a fifth. With each missed one put at a band edge, it was off by 17% of the gap on average, and a guess of mid-gap by 24%. That leaves out 54 more, which it hadn't settled or hadn't been run for. Of the 33 in hosts other than Ge it missed 2, and was off by 9%, against that guess's 24%. Any check of this hybrid's levels against measurement, here or in the notes, used r²SCAN's step from the supercell's highest filled level to the valence-band top. None was repeated with the hybrid's own step, which is used here. That step is calculated in our DFT code, and is taken to be the same in VASP."}, "notes": ["Where Zr has a partly filled d or f shell, its levels are less sure, since its starting structures and spins come from semilocal functionals, and a hybrid too can misplace such a shell.", "Only the nearest neighbours are listed, so longer bonds may be left out."], "structure": {"cell": {"a": 5.666}, "sites": [["Ga", "4a", 0, 0, 0], ["As", "4c", 0.25, 0.25, 0.25]], "relaxed_in": "r²SCAN", "starting_structure": "a measured one from the Crystallography Open Database"}, "values": {"host_band_gap_eV": 1.35, "stable_charges": [1, 0], "transition_levels": [{"charges": "+1/0", "above_valence_band_eV": 1.05, "below_conduction_band_eV": 0.3}], "capture_of_a_carrier": {"charge_before": 0, "captures": "hole", "zero_phonon_line_eV": 1.05, "relaxation_energy_eV": 0.11, "mean_phonon_energy_meV": null, "huang_rhys_factor": null, "classical_barrier_to_nonradiative_capture_eV": null, "emission_peak_if_radiative_eV": 0.95, "emission_width_at_300_K_eV": 0.18}}, "ground_state": {"method": "r²SCAN", "program": "our DFT code", "energy_above_hull_meV_per_atom": 0, "magnetic_order": "none"}, "notes_on_the_results": {"notes": ["Charges from +1 to −3 were calculated, in a supercell of 54 atoms whose images lie 12.0 Å apart. There, at one mean-value k-point, away from Γ, VASP relaxed 22 defect structures with PBEsol, and then, with r²SCAN, the best at each charge that the defect held. A relaxation stops, often at its first step in the second functional, once it is predicted to gain under 4 meV more in the first or 8 meV in the second, and that gain is counted. One that runs out of steps may have up to 50 meV left. The size correction (after Kumagai and Oba) uses a static permittivity of 13.6.", "VASP then relaxed the perfect cell and six of the defect's structures in HSE06, on the same lattice. The perfect cell's atoms hardly moved. The valence-band top is the perfect cell's highest level, moved by HSE06's own step from its k-point to the true top, and the gap of 1.4 eV is HSE06's by our DFT code. The step from the perfect cell's highest filled level to the valence-band top is 0.21 eV, by two HSE06 runs in our DFT code on r²SCAN's structures: the perfect supercell at its one k-point, and the crystal's own cell on a k-mesh. Having only one k-point shifts that level, usually downwards through the exact exchange, and counting the step from it cancels that error.", "With r²SCAN, VASP also relaxed the states that are stable or nearly so in a larger supercell, of 128 atoms whose images lie 16.0 Å apart, and corrected them likewise. That changed their energies by −0.05 eV at +1 and −0.08 eV at 0. HSE06 wasn't run in that cell, and its energies at those charges are given the same changes.", "As the Fermi level rises through the gap, the defect's charge goes from +1 to 0. (+1/0) lies 1.05 eV above the valence-band top and 0.30 eV below the conduction-band bottom. No negative state was found to be stable in the gap (though the crossing (0/−1) lies only 0.49 eV inside the conduction band).", "Counting from the valence-band top, the study from r²SCAN's energies, in the same gap, has (+1/0) at 1.05 eV.", "At a charge of +1, it has 4 As at 2.59 Å, where Ga had 4 As at 2.45 Å. At a charge of 0, with one unpaired electron and 79% of the atoms' spin on one Zr, it has 4 As at 2.59 Å, where Ga had 4 As at 2.45 Å.", "The defect's own relaxation in HSE06 gained 0.01 eV at +1, 0.00 eV at 0, 0.01 eV at −1, 0.01 eV at −2 and 0.01 eV at −3.", "At a charge of 0 the defect can capture a hole from the valence-band top, which frees 1.05 eV. The atoms then move, by 1.4 amu^½ Å in mass-weighted distance, and give 0.11 eV to phonons, so the emission peaks at 0.95 eV. Of that relaxation, 0.03 eV is the correction for the cell's size, mostly for the ions' polarisation beyond it. The motion and its forces are only those within the cell. They relax too little within the cell for the phonons' energy to be told from noise, but by a classical estimate the band is 0.18 eV wide at half its height at 300 K. As it came, that energy is 27 meV, for a Huang–Rhys factor of 4.0, which is only for information. The two states' parabolas cross 2.1 eV up, which is the classical barrier to capture without light. Any error in HSE06's gap passes into these energies. This isn't the light of a transition within Zr's own d or f shells, which wasn't calculated. With so little relaxation the barrier can't be told from noise either. In our one test, HSE06 put the emission of C in GaN 0.6 eV too low.", "The functionals r²SCAN, HSE06 and DD-RSH-CAM agree that this defect can turn positive (a donor level), and that it is stable at a charge of +1 and 0. A level counts here however deep it is, and needn't dope the crystal. The one level that can be compared is (+1/0): r²SCAN, HSE06 and DD-RSH-CAM put it 78%, 78% and 76% of the way up their gaps, and differ by 2% of the gap. These results aren't independent: each hybrid starts from r²SCAN's structures and spins and tries no other charge, and r²SCAN takes HSE06's band edges. In this comparison HSE06's valence-band top rests on its own step from the supercell's k-point, and DD-RSH-CAM's on r²SCAN's, which can by itself part their levels.", "The remaining notes are on the crystal's structure and ground state.", "At its size, the gap in r²SCAN is typically 20 to 40% too narrow, by our tests, and can be under half the real one."]}, "run_times": {"this_property": ["Our DFT code, r²SCAN single point (2 atoms, 6×6×6 k-mesh): 3 s on 4 vCPUs (AMD EPYC).", "Our DFT code, HSE06 single point with band energies (2 atoms, 7×7×7 k-mesh, bands at 1 k-point): 8 s on 16 vCPUs (AMD EPYC).", "Our DFT code, r²SCAN single point with band energies (2 atoms, 7×7×7 k-mesh, bands at 4 k-points): 4 s on 4 vCPUs (AMD EPYC).", "Our DFT code, r²SCAN DFPT Γ-point phonons, permittivity and Born charges with their ground state (2 atoms, 8×8×8 k-mesh, further k-points of its own for the field's response): 16 s on 4 vCPUs (Intel Xeon).", "pydefect, finite-size charge corrections, 39 runs: 1 to 3 s each on 4 vCPUs (AMD EPYC), summing to 80 s.", "Our DFT code, HSE06 single point of the perfect supercell for the step to the valence-band top (54 atoms, 1 k-point): 38 s on 16 vCPUs (Intel Xeon).", "Our DFT code, HSE06 single point with band edges for the step to the valence-band top (2 atoms, 576 k-points): 17 s on 16 vCPUs (Intel Xeon).", "Its runs, timed or not, include those on the perfect crystal, and the semilocal search for the defect's structures."]}}